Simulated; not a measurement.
{"formula": "Ti3IrO", "space_group": "Cmcm", "property": "plasma frequency and Fermi velocity", "method": {"name": "r²SCAN", "program": "The DFT code and BoltzTraP2 26.3.1", "known_error": "In our tests on 28 metals, its plasma frequencies missed the measured ones by 13% in the median and were mostly too high, most of all in the magnets Fe and FeSn, at 1.7 and 2.6 times the measured."}, "notes": ["BoltzTraP2 interpolated the bands from 714 irreducible k-points. The sums over the Fermi surface are at 300 K, without spin–orbit coupling. The plasma frequency is Drude's, unscreened. All electrons are taken to have one mean free path λ, which isn't calculated. Correlations that make electrons heavier are left out."], "structure": {"cell": {"a": 2.993, "b": 10.837, "c": 8.277}, "sites": [["Ti", "4c", 0, 0.0438, 0.25], ["Ti", "8f", 0, 0.3689, 0.0515], ["Ir", "4c", 0, 0.7458, 0.25], ["O", "4a", 0, 0, 0]], "relaxed_in": "r²SCAN", "starting_structure": "a calculated one from the Open Quantum Materials Database"}, "values": {"plasma_frequency_eV": 3.22, "rms_fermi_velocity_1e5_m_per_s": 2.83, "resistivity_times_mean_free_path_1e-16_ohm_m2": 14.4, "lowest_plasma_frequency_eV": 2.82, "highest_plasma_frequency_eV": 3.59, "resistivity_times_mean_free_path_along_best_axis_1e-16_ohm_m2": 12.4, "resistivity_times_mean_free_path_along_worst_axis_1e-16_ohm_m2": 18.0}, "ground_state": {"method": "r²SCAN", "program": "dft", "energy_above_hull_meV_per_atom": 0, "magnetic_order": "none"}, "notes_on_the_results": {"notes": ["The plasma frequency is 3.59 eV along c, 3.22 along a and 2.82 along b, with a root mean square of 3.22.", "The resistivity times λ is 12.4 × 10⁻¹⁶ Ω m² along c, 13.8 along a and 18.0 along b, with a harmonic mean of 14.4."]}, "run_times": {"this_property": ["r²SCAN single point with band energies, 5 runs (10 atoms, 432 k-points): from 8 s (bands at 320 k-points) to 12 s (bands at 714 k-points) on 16 vCPUs (AMD EPYC), summing to 49 s.", "BoltzTraP2, band interpolation and Boltzmann transport, 3 runs (10 atoms, 6 bands): from 3 s (134 irreducible k-points) to 6 s (714 irreducible k-points) on 4 vCPUs (AMD EPYC), summing to 12 s.", "Together these used 14 vCPU-minutes."]}}